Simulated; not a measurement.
{"formula": "BaNb2N4", "space_group": "Cc", "property": "relaxed structure and formation energy", "method": {"name": "r²SCAN", "program": "dft", "known_error": "On compounds other than oxides and halides in our tests, it missed measured formation enthalpies by 0.06 eV per atom and volumes by 1.6% on average. Its competing phases and elements may have used any of our builds. Put on one zero, their energies agreed within 0.13 meV per atom in nine of ten, but about one magnetic run in fifty ended in another state."}, "notes": ["The hull is built from a list of measured and predicted phases of these elements, in the same method. Most of those were relaxed by a learned potential and then loosely by DFT, which in a few left the potential's cell as it was.", "In our tests the cohesive energies of 22 transition metals missed by 0.4 eV per atom on average, and a compound carries its elements' errors in proportion.", "A label such as Nb1 counts that element's sites, in the structure's order.", "The formation energy is relative to bcc Ba, bcc Nb and N₂ molecules.", "The gap in r²SCAN is typically 20 to 30% too narrow, by our tests."], "structure": {"cell": {"a": 8.488, "b": 13.974, "c": 6.138, "beta": 131.95}, "sites": [["Ba", "4a", 0, 0.1119, 0], ["Nb", "4a", 0.0862, 0.434, 0.7218], ["Nb", "4a", 0.2708, 0.2239, 0.7625], ["N", "4a", 0.0292, 0.2394, 0.3504], ["N", "4a", 0.197, 0.4816, 0.5495], ["N", "4a", 0.2236, 0.3169, 0.9425], ["N", "4a", 0.2859, 0.0954, 0.912]], "relaxed_in": "r²SCAN", "before_relaxation": {"source": "a calculated one from the Alexandria database", "space_group": "Cc", "cell": {"a": 8.511, "b": 14.203, "c": 6.202, "beta": 131.47}, "sites": [["Ba", "4a", 0, 0.1132, 0], ["Nb", "4a", 0.0941, 0.4332, 0.7299], ["Nb", "4a", 0.2831, 0.2243, 0.7751], ["N", "4a", 0.044, 0.2388, 0.364], ["N", "4a", 0.2029, 0.482, 0.5541], ["N", "4a", 0.2356, 0.3179, 0.9535], ["N", "4a", 0.2946, 0.0977, 0.9266]]}}, "values": {"formation_energy_eV_per_atom": -1.157, "energy_above_hull_meV_per_atom": 39, "cohesive_energy_eV_per_atom": 6.02, "band_gap_eV": 2.51, "gap_is_direct": false, "least_direct_gap_eV": 2.6, "density_g_per_cm3": 4.65, "volume_Å3_per_atom": 19.34, "magnetic_order": "none", "dimensions_of_bonding": 3, "is_polar": true, "nearest_neighbours_Å": {"Nb–N": 1.91, "Ba–N": 2.67}, "neighbours": {"Ba": "7 N (5 at 2.67 to 3.08 and 2 at 3.53 to 3.58 Å) [1 more N at 4.03 Å]", "Nb1": "4 N (2 at 1.94 and 2 at 1.95 Å) and 2 Nb at 3.15 and 3.26 Å [NbN₄ tetrahedron, angles 98 to 123°]", "Nb2": "4 N at 1.91 to 1.98 Å and 4 Nb (1 at 3.15, 2 at 3.25 and 1 at 3.26 Å) [NbN₄ tetrahedron, angles 103 to 114°]", "N1": "2 Nb at 1.93 and 1.95 Å (114° apart) and 1 Ba at 2.67 Å", "N2": "2 Nb at 1.94 and 1.95 Å (134° apart) and 2 Ba at 2.84 and 3.08 Å", "N3 and N4": "2 Nb at 1.91 to 1.98 Å (106 to 115° apart) and 2 Ba (1 at 2.73 to 2.83 and 1 at 3.53 to 3.58 Å)"}, "shortest_distances_of_other_pairs_Å": {"Ba–Nb": 3.62}, "lowest_mixture_of_other_formulas": [{"formula": "Nb3N5", "space_group": "Cmcm", "share_of_atoms": 0.571, "formation_energy_eV_per_atom": -1.075, "structure_is_from": "the Materials Project"}, {"formula": "Ba2NbN3", "space_group": "C2/c", "share_of_atoms": 0.429, "formation_energy_eV_per_atom": -1.258, "structure_is_from": "the Materials Project"}], "energy_above_that_mixture_meV_per_atom": -4}, "notes_on_the_results": {"notes": ["DFT reaches this structure both by itself and after a learned potential has taken the relaxation's first steps. No distortion of lower symmetry was looked for, except any that an order of spins or orbitals brings, so the crystal may be unstable against one.", "Through its 7 N, Ba shares edges with 2 Ba and 3 Nb, and corners with 2 Ba and 8 Nb. Through its 4 N, Nb1 shares edges with 2 Ba, and corners with 4 Ba and 4 Nb (Nb–N–Nb 106 to 134°). Through its 4 N, Nb2 shares an edge with 1 Ba, and corners with 4 Ba and 4 Nb (Nb–N–Nb 106 to 115°).", "The crystal lies 39 meV per atom above another structure of this formula, one from the Materials Project in space group Pa-3. That structure has a formation energy of −1.197 eV per atom and 16.3 Å³ per atom, and is listed with 84 atoms in its primitive cell. On its own mesh of k-points, that structure's gap is 2.5 eV in r²SCAN.", "No moments survive from a start with parallel spins.", "The band gap is indirect, from Γ to a point near k = (0.04, 0, 0.43). The least direct gap lies at Γ. Here k is in the reciprocal axes of the conventional cell."]}, "run_times": {"relaxation_and_ground_state": ["The learned potential PET-MAD, first guess at the structure, which DFT may not use (14 atoms): 15 s on 4 vCPUs (AMD EPYC).", "r²SCAN single point, 3 runs (14 atoms): from 19 s (32 k-points, spin-polarised) to 26 s (144 k-points) on 4 vCPUs (AMD EPYC), summing to 66 s.", "r²SCAN relaxation (14 atoms, 36 k-points, 7 steps): 10 s on 16 vCPUs (AMD EPYC).", "r²SCAN relaxation (14 atoms, 24 k-points, 5 steps): 15 s on 4 vCPUs (AMD EPYC).", "r²SCAN single point with band energies (14 atoms, 36 k-points, bands at 90 k-points): 12 s on 16 vCPUs (AMD EPYC).", "r²SCAN single point with band energies, 2 runs (14 atoms, 36 k-points): 17 s (bands at 11 k-points) and 20 s (bands at 15 k-points) on 4 vCPUs (AMD EPYC).", "Together these used 15 vCPU-minutes."]}}